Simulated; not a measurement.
{"formula": "Li2ZnSnSe4", "space_group": "Pc", "property": "a U for most anions' p and metals' d shells, and the gap", "method": {"name": "ACBN0, starting from the crystal as relaxed in r²SCAN", "program": "Octopus 16.4; Quantum ESPRESSO 7.5", "run_in": "PBEsol+U by ACBN0", "as_run": ["Octopus calculated a U, less its J, for each shell below, from its own orbitals and occupations by ACBN0, self-consistently in PBEsol, without spin or spin–orbit coupling and with no atom moved."], "by_quantity": ["band gap: PBEsol with ACBN0's U's"], "in_general": "ACBN0 gives most anions' p shells and most metals' filled or filling d shells a U, from their Hartree–Fock energy, self-consistently in PBEsol without spin–orbit coupling. Its orbitals aren't orthogonalised, which can change gaps by 1 eV. A magnet starts from its ground state's order, and its orbitals' states aren't searched. On 67 crystals, four magnetic, our tests missed measured gaps by 0.5 eV on average, and by up to 2.4. Octopus calculates the U's and the bands, and Quantum ESPRESSO checks the gap with the same U's. Our own scripts read the gaps from them."}, "notes": ["Octopus calculated a U, less its J, for each shell below, from its own orbitals and occupations by ACBN0, self-consistently in PBEsol, without spin or spin–orbit coupling and with no atom moved.", "The band edges were sought on the k-mesh, and at the ground state's own edges and nearest valleys."], "structure": {"cell": {"a": 6.732, "b": 7.068, "c": 10.738, "beta": 128.78}, "sites": [["Li", "2a", 0, 0.1598, 0], ["Li", "2a", 0.2534, 0.335, 0.755], ["Zn", "2a", 0.7475, 0.3249, 0.2509], ["Sn", "2a", 0.4995, 0.1729, 0.5028], ["Se", "2a", 0.1166, 0.1822, 0.4982], ["Se", "2a", 0.382, 0.3277, 0.2515], ["Se", "2a", 0.6275, 0.1673, 0.0086], ["Se", "2a", 0.8689, 0.3455, 0.7507]], "relaxed_in": "r²SCAN", "starting_structure": "a measured one from the Crystallography Open Database"}, "values": {"band_gap_by_ACBN0_in_eV": 2.48, "mean_U_of_the_most_electronegative_anion's_p_shell_by_ACBN0_in_eV": 4.7}, "notes_on_the_results": {"notes": ["Hubbard U: Sn 4d 17.14, Zn 3d 9.43, Se1 4p 4.64, Se2 4p 4.65, Se3 4p 4.76 and Se4 4p 4.68 eV. No other shell gets one. A state counts towards a U by its share on that shell, so the U is smaller, often by half, where the shell's band mixes with another.", "Band gap: those U's give 2.48 eV (Quantum ESPRESSO, which checks it, gives 2.51 eV). It is direct. In plain PBEsol, on the same structure, the gap is 1.56 eV."]}, "run_times": {"this_calculation": ["Octopus, PBEsol ACBN0 self-consistent DFT+U ground state with a second run without U (16 atoms, 2×2×2 k-mesh, 40×42×50 real-space grid): 36 min on 16 vCPUs (Intel Xeon)."]}}